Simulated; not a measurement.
{"formula": "Ti4NbB6", "space_group": "Cmmm", "property": "electric field gradients and quadrupole couplings", "method": {"name": "r²SCAN", "program": "dft", "known_error": "In our tests on 74 crystals, 83 quadrupole couplings of various elements lay typically 10% from the measured ones, and within 25% four times in five, though small ones can be far off."}, "notes": ["The gradients are for atoms at rest. Vzz is the tensor's principal value of largest size. A coupling is the size of eQVzz/h, for the isotope's tabulated quadrupole moment Q (Stone, IAEA, INDC(NDS)-0833, 2021). A site's number counts its element's sites in the structure's order."], "caution": "Some of these results are doubtful; see the notes after them.", "structure": {"cell": {"a": 3.054, "b": 22.302, "c": 3.285}, "sites": [["Ti", "4i", 0, 0.3846, 0], ["Ti", "4j", 0, 0.195, 0.5], ["Nb", "2a", 0, 0, 0], ["B", "4i", 0, 0.2719, 0], ["B", "4j", 0, 0.0834, 0.5], ["B", "4j", 0, 0.4589, 0.5]], "relaxed_in": "r²SCAN", "starting_structure": "a calculated one from the Open Quantum Materials Database"}, "values": {"sites": {"Ti1": {"Vzz_1e21_V_per_m2": 1.72, "asymmetry": 0.76, "isotope": "49Ti", "quadrupole_coupling_size_MHz": 10.2, "highest_NQR_line_MHz": 2.06}, "Ti2": {"Vzz_1e21_V_per_m2": 1.32, "asymmetry": 0.9, "isotope": "49Ti", "quadrupole_coupling_size_MHz": 7.89, "highest_NQR_line_MHz": 1.55}, "Nb": {"Vzz_1e21_V_per_m2": 4.93, "asymmetry": 0.12, "isotope": "93Nb", "quadrupole_coupling_size_MHz": 38.1, "highest_NQR_line_MHz": 6.35}, "B1": {"Vzz_1e21_V_per_m2": -0.04, "asymmetry": 0.13, "Vzz_axis": "along c", "isotope": "11B", "quadrupole_coupling_size_MHz": 0.043, "highest_NQR_line_MHz": 0.021}, "B2": {"Vzz_1e21_V_per_m2": 0.03}, "B3": {"Vzz_1e21_V_per_m2": -0.07, "asymmetry": 0.77, "Vzz_axis": "along a", "isotope": "11B", "quadrupole_coupling_size_MHz": 0.069, "highest_NQR_line_MHz": 0.038}}}, "ground_state": {"method": "r²SCAN", "program": "dft", "energy_above_hull_meV_per_atom": 32, "magnetic_order": "none"}, "notes_on_the_results": {"notes": ["By Löwdin's projections, B1's p orbital along the axis of Vzz holds 0.96 electrons, and the two across it 0.91 each on average; B2's p orbital along the axis of Vzz holds 0.95 electrons, and the two across it 0.89 each on average; B3's p orbital along the axis of Vzz holds 0.85 electrons, and the two across it 0.88 each on average. These counts move charge from anions to cations, so they compare only between sites with like neighbours, and to about 0.03 electron. In our tests an imbalance of under 0.2 electron followed the gradient poorly.", "At Ti1, Ti2 and Nb, a coarser mesh of k-points may change the gradient by up to a quarter, or by 0.04 × 10²¹ V/m² where it is small.", "At B2 the asymmetry comes out as 0.38, with Vzz along b, and 11B's coupling and highest NQR line as 0.032 and 0.016 MHz. Only Vzz is given as a value, and it shows only that the gradient is near zero, since in a metal so small a one may be mostly the k-mesh's noise.", "Where the asymmetry is near 1, Vzz's sign and axis say little."]}, "run_times": {"this_property": ["r²SCAN single point with electric field gradients, 2 runs (11 atoms): 9 s (960 k-points) and 13 s (2,375 k-points) on 16 vCPUs (AMD EPYC).", "r²SCAN single point (11 atoms, 960 k-points): 12 s on 16 vCPUs (AMD EPYC).", "Together these used 9.1 vCPU-minutes."]}}